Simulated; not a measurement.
{"formula": "In(SeO3)(OH)", "space_group": "P-1", "property": "phonon spectrum", "method": {"name": "harmonic phonons by finite displacements in r²SCAN", "program": "The DFT code for the forces and phonopy 4.13 for the interpolation, with our own scripts for the force constants and sums", "known_error": "In our tests of r²SCAN on insulators without moments, the highest optical frequency at Γ, without any longitudinal shift, was typically 1.3% from the measured one (91 crystals) and the entropy at 298 K 1.2% (62), with nine in ten within about 6 and 4%, but one soft polar mode was 30% too low."}, "notes": ["The force constants are from frozen waves at 8 distinct wavevectors, on a superlattice that is at least 11 Å across.", "The LO–TO splitting is from Born charges and ε∞ found by perturbation theory with r²SCAN.", "The optical frequencies at Γ are without the shift of the longitudinal modes.", "The sums over the modes are given whether or not the crystal survives to each temperature, and leave out anharmonicity and thermal expansion.", "An instability between the calculated wavevectors could be missed, as could a weak one to a uniform strain.", "The Debye temperature is that of a Debye spectrum with the same mean frequency, and can lie far from the usual one, which rests on the sound waves.", "The dispersion's lines are in the reciprocal axes of the conventional cell, and run from Γ up to the wave that doubles the primitive cell. A point with * is interpolated, which is least sure for the lowest branches, and can make a real mode imaginary. At ζ = 0 the longitudinal modes have their shift for that direction.", "Wavevectors q are in the reciprocal axes of the conventional cell.", "The remaining notes are on the crystal's structure and ground state.", "The gap in r²SCAN is typically 20 to 30% too narrow, by our tests."], "caution": "The crystal's structure or ground state is in some doubt; see the notes after the results.", "values": {"has_imaginary_modes": false, "highest_frequency_cm-1": 3680, "optical_frequencies_at_gamma_cm-1": [41, 69, 79, 84, 85, 100, 105, 110, 115, 117, 120, 125, 130, 132, 136, 139, 142, 145, 158, 160, 161, 169, 172, 179, 182, 196, 202, 208, 210, 217, 223, 249, 252, 282, 291, 304, 312, 345, 348, 372, 372, 384, 398, 399, 400, 416, 429, 439, 456, 460, 469, 482, 485, 485, 496, 502, 507, 540, 541, 558, 573, 607, 623, 648, 671, 751, 758, 770, 794, 824, 835, 842, 848, 1038, 1038, 1059, 1064, 3645, 3647, 3673, 3673], "highest_longitudinal_frequency_at_gamma_cm-1": 3679, "frequencies_at_zone_boundary_cm-1": {"q = (0, 1/2, 1/2)": [33, 48, 56, 65, 66, 78, 81, 86, 88, 97, 104, 107, 110, 120, 125, 126, 132, 138, 141, 150, 152, 158, 159, 162, 170, 173, 179, 189, 194, 198, 203, 204, 229, 230, 256, 259, 287, 295, 306, 316, 343, 346, 368, 374, 386, 392, 404, 418, 424, 436, 441, 454, 464, 469, 480, 487, 490, 497, 500, 507, 526, 554, 569, 574, 613, 623, 663, 671, 758, 779, 781, 801, 828, 831, 845, 849, 1038, 1043, 1062, 1066, 3645, 3647, 3673, 3673], "q = (0, 1/2, 0)": [33, 45, 53, 57, 63, 70, 75, 78, 93, 98, 103, 112, 122, 124, 128, 131, 135, 136, 145, 147, 150, 154, 158, 163, 165, 176, 176, 188, 194, 200, 207, 210, 219, 226, 257, 260, 288, 292, 306, 310, 342, 347, 375, 375, 393, 395, 406, 416, 420, 432, 442, 449, 465, 468, 483, 488, 488, 500, 501, 507, 532, 542, 571, 574, 620, 621, 665, 669, 764, 765, 789, 792, 825, 833, 847, 848, 1038, 1046, 1061, 1063, 3645, 3647, 3673, 3673], "q = (0, 0, 1/2)": [34, 44, 48, 55, 67, 67, 78, 84, 91, 98, 102, 109, 119, 122, 126, 133, 138, 140, 142, 145, 148, 155, 157, 159, 176, 178, 179, 183, 197, 198, 203, 213, 230, 231, 250, 253, 283, 291, 308, 314, 346, 347, 365, 375, 388, 393, 394, 411, 424, 431, 444, 454, 469, 474, 483, 487, 490, 494, 504, 505, 534, 556, 557, 573, 613, 632, 664, 666, 756, 758, 798, 799, 832, 833, 843, 848, 1038, 1038, 1064, 1066, 3645, 3647, 3673, 3673], "q = (1/2, 0, 1/2)": [48, 69, 70, 76, 82, 82, 83, 92, 93, 97, 100, 102, 108, 119, 125, 134, 135, 135, 138, 149, 156, 157, 168, 172, 174, 180, 191, 193, 195, 197, 204, 209, 218, 225, 256, 258, 281, 294, 313, 323, 355, 366, 373, 381, 394, 394, 408, 409, 430, 431, 436, 444, 457, 463, 486, 487, 493, 495, 500, 505, 522, 552, 568, 572, 609, 611, 663, 737, 754, 755, 779, 797, 830, 835, 847, 859, 1032, 1042, 1056, 1059, 3650, 3652, 3677, 3677], "q = (1/2, 1/2, 0)": [50, 62, 64, 68, 78, 86, 88, 92, 96, 104, 107, 110, 113, 115, 122, 127, 136, 138, 146, 150, 153, 162, 163, 167, 169, 176, 179, 192, 196, 202, 208, 213, 222, 224, 252, 257, 268, 298, 321, 322, 355, 363, 374, 379, 390, 405, 407, 416, 422, 428, 446, 453, 453, 463, 478, 483, 484, 494, 499, 503, 536, 548, 566, 576, 605, 615, 686, 699, 757, 777, 779, 792, 824, 836, 850, 857, 1033, 1037, 1054, 1066, 3649, 3653, 3675, 3679], "q = (1/2, 0, 0)": [55, 63, 71, 74, 82, 82, 88, 93, 96, 99, 105, 108, 111, 115, 121, 130, 132, 138, 140, 145, 154, 156, 162, 171, 173, 180, 189, 190, 194, 198, 210, 211, 219, 225, 255, 257, 283, 284, 320, 324, 353, 364, 377, 377, 394, 396, 408, 414, 428, 431, 440, 446, 448, 462, 480, 487, 492, 496, 503, 505, 527, 548, 567, 575, 606, 609, 697, 702, 758, 762, 784, 794, 826, 838, 847, 858, 1033, 1040, 1058, 1060, 3649, 3653, 3677, 3678], "q = (1/2, 1/2, 1/2)": [56, 66, 70, 73, 75, 80, 85, 86, 88, 99, 103, 108, 111, 120, 123, 124, 140, 142, 149, 151, 154, 158, 163, 169, 173, 176, 180, 191, 197, 204, 208, 212, 216, 224, 249, 259, 278, 292, 318, 321, 356, 365, 376, 377, 392, 401, 407, 413, 425, 426, 447, 450, 459, 462, 482, 485, 487, 495, 497, 498, 532, 552, 566, 575, 601, 604, 700, 702, 753, 761, 788, 793, 828, 832, 853, 856, 1032, 1038, 1057, 1062, 3650, 3652, 3676, 3678]}, "dispersion_cm-1": {"(ζ, 0, 0)": {"ζ = 0": [0, 0, 0, 41, 69, 79, 84, 85, 101, 106, 110, 116, 117, 120, 125, 131, 132, 136, 139, 142, 147, 160, 161, 164, 169, 172, 179, 196, 200, 208, 209, 210, 217, 225, 250, 252, 283, 291, 304, 312, 348, 351, 372, 381, 384, 398, 399, 400, 417, 429, 439, 456, 465, 470, 482, 485, 485, 496, 502, 515, 540, 548, 558, 573, 619, 648, 671, 681, 758, 761, 779, 794, 832, 835, 848, 855, 1038, 1044, 1061, 1064, 3645, 3653, 3673, 3679], "ζ = 1/4*": [33, 36, 58, 62, 74, 80, 84, 89, 100, 105, 109, 113, 117, 117, 121, 128, 134, 136, 138, 145, 149, 155, 160, 169, 175, 181, 182, 191, 199, 202, 208, 212, 219, 225, 249, 258, 281, 288, 314, 318, 351, 354, 378, 381, 387, 397, 402, 408, 418, 433, 436, 451, 459, 466, 483, 485, 489, 495, 500, 513, 533, 548, 562, 574, 603, 630, 689, 694, 758, 761, 781, 794, 830, 836, 847, 857, 1035, 1043, 1059, 1062, 3647, 3653, 3675, 3679], "ζ = 1/2": [55, 63, 71, 74, 82, 82, 88, 93, 96, 99, 105, 108, 111, 115, 121, 130, 132, 138, 140, 145, 154, 156, 162, 171, 173, 180, 189, 190, 194, 198, 210, 211, 219, 225, 255, 257, 283, 284, 320, 324, 353, 364, 377, 377, 394, 396, 408, 414, 428, 431, 440, 446, 448, 462, 480, 487, 492, 496, 503, 505, 527, 548, 567, 575, 606, 609, 697, 702, 758, 762, 784, 794, 826, 838, 847, 858, 1033, 1040, 1058, 1060, 3649, 3653, 3677, 3678]}, "(0, ζ, 0)": {"ζ = 0": [0, 0, 0, 41, 69, 79, 84, 85, 101, 106, 110, 115, 117, 122, 125, 132, 136, 136, 142, 142, 154, 159, 160, 161, 169, 172, 179, 184, 196, 202, 208, 211, 217, 225, 252, 259, 282, 291, 305, 312, 345, 348, 372, 376, 389, 398, 400, 410, 427, 429, 439, 456, 467, 475, 482, 485, 492, 496, 502, 507, 540, 541, 564, 573, 613, 648, 649, 671, 758, 765, 787, 794, 825, 835, 847, 848, 1038, 1046, 1059, 1064, 3645, 3647, 3673, 3673], "ζ = 1/4*": [19, 25, 38, 53, 65, 75, 78, 82, 100, 101, 107, 112, 117, 124, 130, 132, 133, 140, 140, 145, 151, 157, 160, 163, 165, 174, 178, 187, 195, 201, 207, 211, 218, 226, 255, 259, 284, 292, 306, 311, 344, 348, 373, 376, 390, 398, 402, 414, 422, 433, 437, 454, 467, 471, 482, 485, 491, 497, 502, 507, 536, 542, 567, 574, 614, 633, 660, 670, 761, 766, 788, 793, 825, 834, 847, 848, 1038, 1046, 1060, 1064, 3645, 3647, 3673, 3673], "ζ = 1/2": [33, 45, 53, 57, 63, 70, 75, 78, 93, 98, 103, 112, 122, 124, 128, 131, 135, 136, 145, 147, 150, 154, 158, 163, 165, 176, 176, 188, 194, 200, 207, 210, 219, 226, 257, 260, 288, 292, 306, 310, 342, 347, 375, 375, 393, 395, 406, 416, 420, 432, 442, 449, 465, 468, 483, 488, 488, 500, 501, 507, 532, 542, 571, 574, 620, 621, 665, 669, 764, 765, 789, 792, 825, 833, 847, 848, 1038, 1046, 1061, 1063, 3645, 3647, 3673, 3673]}, "(0, 0, ζ)": {"ζ = 0": [0, 0, 0, 41, 69, 79, 84, 85, 101, 105, 110, 117, 119, 124, 125, 130, 132, 136, 142, 143, 145, 158, 160, 161, 169, 173, 179, 182, 196, 208, 209, 210, 217, 233, 252, 255, 283, 291, 307, 312, 346, 348, 372, 373, 389, 398, 399, 400, 426, 429, 439, 456, 461, 472, 484, 485, 495, 496, 502, 507, 540, 551, 558, 573, 613, 646, 648, 671, 753, 758, 794, 803, 829, 835, 844, 848, 1038, 1038, 1064, 1066, 3645, 3647, 3673, 3673], "ζ = 1/4*": [20, 24, 37, 50, 69, 73, 76, 88, 96, 103, 107, 110, 119, 124, 126, 131, 135, 137, 142, 145, 146, 155, 159, 161, 173, 174, 180, 182, 197, 201, 207, 213, 222, 233, 251, 254, 283, 291, 308, 313, 346, 347, 369, 375, 389, 392, 398, 407, 425, 430, 442, 455, 464, 472, 485, 486, 491, 495, 504, 506, 537, 554, 558, 573, 613, 637, 657, 670, 754, 759, 795, 802, 830, 834, 844, 848, 1038, 1038, 1064, 1066, 3645, 3647, 3673, 3673], "ζ = 1/2": [34, 44, 48, 55, 67, 67, 78, 84, 91, 98, 102, 109, 119, 122, 126, 133, 138, 140, 142, 145, 148, 155, 157, 159, 176, 178, 179, 183, 197, 198, 203, 213, 230, 231, 250, 253, 283, 291, 308, 314, 346, 347, 365, 375, 388, 393, 394, 411, 424, 431, 444, 454, 469, 474, 483, 487, 490, 494, 504, 505, 534, 556, 557, 573, 613, 632, 664, 666, 756, 758, 798, 799, 832, 833, 843, 848, 1038, 1038, 1064, 1066, 3645, 3647, 3673, 3673]}}, "density_of_states": {"bin_width_cm-1": 200, "percent_of_modes": [35, 20, 22, 9, 5, 5, 0, 0, 0, 0, 0, 0, 0, 0, 0, 0, 0, 0, 5]}, "mean_frequency_cm-1": 537, "mean_frequency_by_element_cm-1": {"In": 163, "H": 1633, "Se": 255, "O": 428}, "debye_temperature_of_the_mean_frequency_K": 1031, "widest_gap_cm-1": 2578, "branch_groups": [{"branches": 34, "range_cm-1": [0, 238], "kinetic_energy_percent": {"O": 45, "In": 30, "Se": 24}}, {"branches": 4, "range_cm-1": [246, 298], "kinetic_energy_percent": {"O": 65, "Se": 18, "In": 14}}, {"branches": 2, "range_cm-1": [304, 324], "kinetic_energy_percent": {"O": 81, "In": 12}}, {"branches": 24, "range_cm-1": [342, 576], "kinetic_energy_percent": {"O": 74, "H": 16}}, {"branches": 4, "range_cm-1": [596, 737], "kinetic_energy_percent": {"O": 83, "Se": 14}}, {"branches": 4, "range_cm-1": [751, 804], "kinetic_energy_percent": {"O": 83, "Se": 16}}, {"branches": 4, "range_cm-1": [824, 863], "kinetic_energy_percent": {"O": 88, "Se": 12}}, {"branches": 4, "range_cm-1": [1032, 1067], "kinetic_energy_percent": {"H": 90}}, {"branches": 2, "range_cm-1": [3645, 3653], "kinetic_energy_percent": {"H": 94}}, {"branches": 2, "range_cm-1": [3673, 3680], "kinetic_energy_percent": {"H": 94}}], "zero_point_energy_meV_per_atom": 99.9, "vibrational_free_energy_meV_per_atom": {"50 K": 100, "100 K": 98, "200 K": 87, "298 K": 70, "600 K": -17, "1000 K": -184}, "vibrational_entropy_J_per_K_mol_atoms": {"50 K": 2.0, "100 K": 6.1, "200 K": 13.9, "298 K": 20.3, "600 K": 34.1, "1000 K": 45.6}, "isochoric_heat_capacity_J_per_K_mol_atoms": {"50 K": 3.8, "100 K": 8.4, "200 K": 14.2, "298 K": 17.6, "600 K": 21.6, "1000 K": 23.1}, "isochoric_specific_heat_at_298_K_J_per_g_K": 0.475, "mean_on_site_force_constant_N_per_m": {"In": 267, "H": 274, "Se": 546, "O": 274}, "rms_displacement_along_one_axis_at_298_K_Å": {"In": 0.091, "H": 0.212, "Se": 0.094, "O": 0.119}, "rms_displacement_along_one_axis_at_0_K_Å": {"In": 0.037, "H": 0.155, "Se": 0.04, "O": 0.064}, "rms_displacement_by_axis_at_298_K_Å": {"In": {"a": 0.091, "b": 0.09, "c": 0.091}, "H": {"a": 0.13, "b": 0.244, "c": 0.229}, "Se": {"a": 0.086, "b": 0.097, "c": 0.098}, "O": {"a": 0.1, "b": 0.126, "c": 0.127}}}, "structure": {"cell": {"a": 5.686, "b": 8.051, "c": 8.171, "alpha": 87.96, "beta": 79.69, "gamma": 83.1}, "sites": [["In", "2i", 0.1075, 0.0211, 0.1857], ["In", "2i", 0.308, 0.6853, 0.4862], ["H", "2i", 0.1564, 0.2393, 0.3918], ["H", "2i", 0.4873, 0.0792, 0.6972], ["Se", "2i", 0.102, 0.3596, 0.765], ["Se", "2i", 0.4285, 0.7297, 0.8817], ["O", "2i", 0.0082, 0.2146, 0.3598], ["O", "2i", 0.1432, 0.1565, 0.7074], ["O", "2i", 0.151, 0.5647, 0.3056], ["O", "2i", 0.1677, 0.8656, 0.959], ["O", "2i", 0.3269, 0.4367, 0.615], ["O", "2i", 0.3549, 0.8826, 0.3148], ["O", "2i", 0.36, 0.1806, 0.0469], ["O", "2i", 0.4737, 0.7852, 0.678]], "relaxed_in": "r²SCAN", "starting_structure": "a calculated one from the Materials Project"}, "ground_state": {"method": "r²SCAN", "program": "dft", "energy_above_hull_meV_per_atom": 0, "magnetic_order": "none"}, "notes_on_the_results": {"notes": ["The zone's boundary is listed only where a wave doubles the cell. The softest mode there has 40% of its kinetic energy on In, 37% on Se and 22% on O. O moves furthest.", "The remaining notes are on the crystal's structure and ground state.", "Learned potentials relaxed some other structures of this formula and put them higher, and DFT didn't calculate them, so one may still be lower."]}, "run_times": {"this_property": ["r²SCAN single point, 379 runs: from 5 s (28 atoms, 32 k-points) to 57 s (56 atoms, 16 k-points) on 16 vCPUs, summing to 2.3 h.", "r²SCAN DFPT permittivity and Born charges with their ground state (28 atoms, 32 k-points, further k-points of its own for the field's response): 17 s on 16 vCPUs (AMD EPYC).", "phonopy, phonon spectrum and thermal properties from given force constants (28 atoms): 16 s on 4 vCPUs (AMD EPYC).", "phonopy, phonon density of states from given force constants (28 atoms): 6 s on 4 vCPUs (AMD EPYC).", "phonopy, phonon dispersion from given force constants (28 atoms): 2 s on 4 vCPUs (AMD EPYC).", "Together these used 37 vCPU-hours."]}}